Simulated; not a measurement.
{"formula": "Y8CAs3Se4", "space_group": "R-3m", "property": "orbital make-up of the electronic states", "method": {"name": "r²SCAN, with Löwdin's projections of the states", "program": "our DFT code", "known_error": "In our tests on 61 crystals, our DFT code and VASP agreed within 0.05 eV on a centre and 1 point on a share nine times in ten, but another choice of orbitals often changes a share by 10 to 60% of itself, and typically moves a centre by 0.1 eV, or by 0.3 for an early metal's d and 0.7 for a metal's p."}, "notes": ["Our DFT code projects the states on free atoms' orbitals, made orthogonal by Löwdin's method, and our own script averages over energy, so counts and shares are approximate.", "A shell's centre is the mean energy of the middle 80% of its filled states, over all its element's atoms, and its marks are the means around their 10% and 90% points. Its count includes its share of the bonds, so a formally empty shell has one too.", "Energies are from the Fermi level, and states are counted down to −17 eV. A shell may have gaps between its marks, so its centre is a mean and needn't be a level. Weight in a distant band can pull a mark far out, and the centre too.", "Densities of states are of both spins, and are converged to about 5%, except beside narrow peaks and in dips. Those at the Fermi level are averaged over about 0.1 eV, so beside a steep edge they take in its tail.", "The rest of the states lies in shells that aren't named, such as most elements' outer s, or in no orbital, as between the atoms. Most metals' empty p shells aren't projected on, so their neighbours' counts and shares take in part of that weight.", "The d shell of Y is wide enough to take in part of the neighbours' states, so its weight in the filled states and at the Fermi level can be too high.", "These states are calculated without spin–orbit coupling, which would split Se 4p."], "values": {"filled_shells": {"Y 4d": {"electrons_per_atom": 2.0, "centre_eV": null, "lower_mark_eV": null, "upper_mark_eV": -0.7}, "C 2p": {"electrons_per_atom": 3.4, "centre_eV": -2.27, "lower_mark_eV": -3.1, "upper_mark_eV": -2.0}, "As 4s": {"electrons_per_atom": 1.5, "centre_eV": -11.4, "lower_mark_eV": -11.6, "upper_mark_eV": -10.9}, "As 4p": {"electrons_per_atom": 3.9, "centre_eV": -3.24, "lower_mark_eV": -4.6, "upper_mark_eV": -2.4}, "Se 4p": {"electrons_per_atom": 4.7, "centre_eV": -4.61, "lower_mark_eV": -5.7, "upper_mark_eV": -3.0}}, "states_at_the_fermi_level_per_eV_per_atom": 0.32, "mean_states_per_eV_per_atom_in_ranges_from_the_fermi_level": {"−1.5 to 0 eV": 0.13, "−0.3 to 0 eV": 0.27, "0 to 0.3 eV": 0.33, "0 to 1.5 eV": 0.42}, "shares_at_the_fermi_level_percent": {"Y 4d": 83, "Se 4p": 6, "As 4p": 5, "C 2p": 1, "the rest": 5}, "states_at_the_fermi_level_per_eV_per_atom_of_its_element": {"Y 4d": 0.53, "C 2p": 0.072, "As 4s": 0.004, "As 4p": 0.087, "Se 4p": 0.073}}, "structure": {"cell": {"a": 8.06, "c": 19.958}, "sites": [["Y", "6c", 0, 0, 0.2538], ["Y", "18h", 0.1544, 0.8456, 0.0741], ["C", "3a", 0, 0, 0], ["As", "9e", 0.5, 0, 0], ["Se", "3b", 0, 0, 0.5], ["Se", "9d", 0.5, 0, 0.5]], "relaxed_in": "r²SCAN", "starting_structure": "a calculated one from the Alexandria database"}, "ground_state": {"method": "r²SCAN", "program": "our DFT code", "energy_above_hull_meV_per_atom": 24, "magnetic_order": "none"}, "notes_on_the_results": {"notes": ["Part of Y 4d lies far down, among the s bands, which pull its lower mark down to −9.9 eV, and can pull its centre too, which comes out at −3.67 eV, so neither is given as a value.", "Within 1.5 eV of the Fermi level the density of states, per eV and atom and averaged over about 0.1 eV, is highest (0.73) at the upper end of that range. Unaveraged, it is under 0.002, as in a gap or a very light band, from about −1.52 to −1.32 eV."]}, "run_times": {"this_property": ["Our DFT code, r²SCAN single point with density of states (16 atoms, 6×6×6 k-mesh, 10×10×10 k-mesh for the density of states): 40 s on 16 vCPUs (Intel Xeon)."]}}